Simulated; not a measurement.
{"formula": "Ba3FeSbO7", "space_group": "I4mm", "property": "relaxed structure and formation energy", "method": {"name": "r²SCAN+U (U = 2.5 eV on Fe)", "program": "dft", "known_error": "On oxides and halides with a U in our tests, it missed measured formation enthalpies by 0.03 eV per atom and volumes by 1% on average. Its competing phases and elements may have used any of our builds. Put on one zero, their energies agreed within 0.13 meV per atom in nine of ten, but about one magnetic run in fifty ended in another state."}, "notes": ["A learned potential took the relaxation's first steps, and DFT finished it. No distortion of lower symmetry was looked for, except any that an order of spins or orbitals brings, so the crystal may be unstable against one.", "The values with spin–orbit coupling rest on a further run, with no atom moved and the spins started along c. All the others leave it out.", "The hull is built from a list of measured and predicted phases of these elements, in the same method. Most of those were relaxed by a learned potential and then loosely by DFT, which in a few left the potential's cell as it was.", "The energies of the metals with a U, and of O₂, F₂ and Cl₂, each have a shift that is fitted to measured formation enthalpies.", "A label such as Ba1 counts that element's sites, in the structure's order.", "The formation energy is relative to bcc Ba, Fe's fitted energy, rhombohedral Sb and O₂'s fitted energy.", "Our list of phases has no other structure of this formula, so none was compared.", "Its gap is called direct or indirect in the zone of the magnetic cell, which is twice as large as the crystal's primitive cell and folds its bands.", "In our tests on oxides, the gap in r²SCAN with a U missed measured ones by 0.5 eV on average, and was about as often too wide as too narrow.", "r²SCAN+U can choose the wrong magnetic order, or give one to a crystal that really has none."], "structure": {"cell": {"a": 4.035, "c": 22.275}, "sites": [["Ba", "2a", 0, 0, 0], ["Ba", "2a", 0, 0, 0.1688], ["Ba", "2a", 0, 0, 0.37], ["Fe", "2a", 0, 0, 0.574], ["Sb", "2a", 0, 0, 0.777], ["O", "2a", 0, 0, 0.486], ["O", "2a", 0, 0, 0.6914], ["O", "2a", 0, 0, 0.8661], ["O", "4b", 0, 0.5, 0.0839], ["O", "4b", 0, 0.5, 0.2811]], "relaxed_in": "r²SCAN+U (U = 2.5 eV on Fe)", "before_relaxation": {"source": "a calculated one, made by putting other elements into a structure from the Materials Project or the Crystallography Open Database and relaxing it with the learned potential PET-OMat", "space_group": "I4mm", "cell": {"a": 4.088, "c": 22.634}, "sites": [["Ba", "2a", 0, 0, 0], ["Ba", "2a", 0, 0, 0.1684], ["Ba", "2a", 0, 0, 0.3697], ["Fe", "2a", 0, 0, 0.5732], ["Sb", "2a", 0, 0, 0.7782], ["O", "2a", 0, 0, 0.4862], ["O", "2a", 0, 0, 0.6928], ["O", "2a", 0, 0, 0.8673], ["O", "4b", 0, 0.5, 0.084], ["O", "4b", 0, 0.5, 0.283]]}}, "values": {"formation_energy_eV_per_atom": -2.504, "energy_above_hull_meV_per_atom": 2, "band_gap_eV": 1.63, "gap_is_direct": false, "least_direct_gap_eV": 1.97, "density_g_per_cm3": 6.43, "volume_Å3_per_atom": 15.11, "magnetic_order": "antiferromagnetic", "kind_of_order_is_decided_in_this_method": true, "net_moment_μB_per_formula_unit": 0.0, "formation_energy_with_spin_orbit_eV_per_atom": -2.5, "band_gap_with_spin_orbit_eV": 1.63, "dimensions_of_bonding": 3, "is_polar": true, "nearest_neighbours_Å": {"Sb–O": 1.91, "Fe–O": 1.96, "Ba–O": 2.58}, "neighbours": {"Ba1 and Ba3": "9 O at 2.58 to 2.98 Å", "Ba2": "12 O (4 at 2.76, 4 at 2.90 and 4 at 3.21 Å) [BaO₁₂ cuboctahedron]", "Fe": "6 O (1 at 1.96, 4 at 2.03 and 1 at 2.61 Å)", "Sb": "6 O (1 at 1.91, 1 at 1.98 and 4 at 2.02 Å) [SbO₆ octahedron]", "O1": "1 Fe at 1.96 Å and 5 Ba (1 at 2.58 and 4 at 2.87 Å)", "O2": "1 Sb at 1.91 Å, 1 Fe at 2.61 Å and 4 Ba at 2.90 Å", "O3": "1 Sb at 1.98 Å and 5 Ba (4 at 2.85 and 1 at 2.98 Å)", "O4": "2 Fe at 2.03 Å (168° apart) and 4 Ba (2 at 2.75 and 2 at 2.76 Å)", "O5": "2 Sb at 2.02 Å (175° apart) and 4 Ba (2 at 2.83 and 2 at 3.21 Å)"}, "shortest_distances_of_other_pairs_Å": {"Ba–Fe": 3.3, "Ba–Sb": 3.53, "Ba–Ba": 3.76}, "lowest_mixture_of_other_formulas": [{"formula": "Ba2FeSbO6", "space_group": "Fm-3m", "share_of_atoms": 0.417, "formation_energy_eV_per_atom": -2.432, "structure_is_from": "Alexandria"}, {"formula": "Ba5Sb2O10", "space_group": "Cmc2_1", "share_of_atoms": 0.354, "formation_energy_eV_per_atom": -2.62, "structure_is_by_analogy": true}, {"formula": "Ba3Fe2O6", "space_group": "I4/mmm", "share_of_atoms": 0.229, "formation_energy_eV_per_atom": -2.464, "structure_is_by_analogy": true}], "energy_above_that_mixture_meV_per_atom": 2}, "notes_on_the_results": {"notes": ["Through its 9 O, Ba1 shares faces with 5 Ba and 4 Fe, edges with 4 Ba, and corners with 8 Ba and 1 Sb. Through its 12 O, Ba2 shares faces with 6 Ba, 4 Fe and 4 Sb, and corners with 12 Ba. Through its 9 O, Ba3 shares faces with 5 Ba and 4 Sb, edges with 4 Ba, and corners with 8 Ba and 1 Fe. Through its 6 O, Fe shares faces with 8 Ba, and corners with 1 Ba, 4 Fe (Fe–O–Fe 168°) and 1 Sb. Through its 6 O, Sb shares faces with 8 Ba, and corners with 1 Ba, 1 Fe and 4 Sb (Sb–O–Sb 175°).", "Occupations of the d shells' natural orbitals, out of 1 for each spin, with U = 2.5 eV on Fe: Fe, majority 1.00 × 3, 0.99 × 2 and minority 0.29, 0.24, 0.12 × 2, 0.11."]}, "run_times": {"relaxation_and_ground_state": ["r²SCAN+U single point, 8 runs (spin-polarised): from 11 s (12 atoms, 49 k-points) to 32 s (12 atoms, 243 k-points) on 4 vCPUs (AMD EPYC), summing to 2.7 min.", "r²SCAN+U single point, 3 runs (24 atoms, spin-polarised): from 19 s (100 k-points, light settings) to 23 s (100 k-points) on 16 vCPUs, summing to 65 s.", "r²SCAN+U relaxation, 2 runs (spin-polarised): 18 s (12 atoms, 100 k-points, 8 steps) and 21 s (24 atoms, 32 k-points, 5 steps) on 16 vCPUs (AMD EPYC).", "r²SCAN+U single point (12 atoms, 100 k-points, light settings): 17 s on 4 vCPUs (AMD EPYC).", "r²SCAN+U single point with band energies, 3 runs (24 atoms, spin-polarised): from 15 s (24 k-points, bands at 9 k-points) to 53 s (100 k-points, bands at 50 k-points) on 16 vCPUs (AMD EPYC), summing to 1.8 min.", "r²SCAN+U+SOC single point with band energies (24 atoms, 24 k-points, bands at 9 k-points): 2.2 min on 16 vCPUs (AMD EPYC).", "Together these used 1.7 vCPU-hours."]}}